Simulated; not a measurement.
{"formula": "PmO(OH)", "space_group": "P2_1/m", "property": "band gap", "method": {"name": "HSE06, without phonons or spin–orbit coupling", "program": "our DFT code", "known_error": "In our tests on crystals other than halides to which it gave 4 to 6 eV, HSE06 missed 14 measured band gaps by 0.4 eV on average, nearly always too narrow, and 28 edges of absorption by as much, either way."}, "notes": ["Real 4f levels can lie within the gap, and absorb light below it.", "Coordinates of k are in the reciprocal axes of the conventional cell.", "The remaining notes are on the crystal's structure and ground state.", "Pm is calculated as trivalent, with its 4f electrons held in the core, so their moment and levels are left out. Its PAW file is pslibrary's, regenerated with an added f projector that was set by agreement with VASP."], "structure": {"cell": {"a": 4.4, "b": 3.796, "c": 6.206, "beta": 108.57}, "sites": [["Pm", "2e", 0.1667, 0.25, 0.3091], ["O", "2e", 0.7367, 0.25, 0.4554], ["O", "2e", 0.7462, 0.25, 0.9388], ["H", "2e", 0.5227, 0.25, 0.9267]], "relaxed_in": "r²SCAN", "starting_structure": "a calculated one from the Alexandria database"}, "values": {"band_gap_eV": 5.42, "gap_type": "indirect", "valence_top_at": "zone-boundary point k = (0, 0, 0.5)", "conduction_bottom_at": "Γ", "least_direct_gap_eV": 5.54, "least_direct_gap_at": "Γ"}, "ground_state": {"method": "r²SCAN", "program": "our DFT code", "energy_above_hull_meV_per_atom": 0, "band_gap_eV": 4.44, "magnetic_order_without_4f_moments": "none"}, "run_times": {"this_property": ["Our DFT code, HSE06 single point with band energies (8 atoms, 60 k-points, bands at 2 k-points): 18 s on 16 vCPUs (Intel Xeon)."]}}